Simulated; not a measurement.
{"formula": "C8H16N2O8S2", "space_group": "P2_1/c", "property": "Bader charges", "method": {"name": "r²SCAN+rVV10, with Bader's analysis of the density", "program": "our DFT code", "known_error": "In our tests on over 100 crystals, our DFT code's and VASP's mean charges of an element differed by 0.01 e in the median, and by about 0.3 e at most, in perchlorates, where our DFT code's match a calculation with all the electrons."}, "notes": ["Sites are numbered by element in the order of the structure's list, and are given only where an element's atoms differ by 0.05 e or more.", "A Bader charge is not an oxidation state: in a salt it's usually smaller, and in an alloy it also counts how the atoms share the space.", "Our own script averages the atoms' charges, and gives any maximum of the density on a bond between two like atoms of a non-metal or metalloid to those atoms.", "The remaining notes are on the crystal's structure and ground state.", "In a crystal of molecules, the gap in r²SCAN+rVV10 was typically 35 to 45% narrower than by G₀W₀ in our tests."], "values": {"mean_charges_e": {"C": 0.28, "H": 0.22, "O": -1.4, "N": -1.35, "S": 4.04}, "charges_of_unlike_sites_e": {"C1": 0.57, "C2": 0.58, "C3": -0.01, "C4": -0.02, "H1": 0.1, "H2": 0.1, "H3": 0.1, "H4": 0.1, "H5": 0.56, "H6": 0.66, "H7": 0.07, "H8": 0.08, "O1": -1.34, "O2": -1.42, "O3": -1.41, "O4": -1.41}, "mean_basin_volumes_Å3": {"C": 9.0, "H": 5.0, "O": 17.4, "N": 13.2, "S": 3.7}}, "structure": {"cell": {"a": 7.228, "b": 12.528, "c": 8.947, "beta": 124.55}, "sites": [["C", "4e", 0.0814, 0.0415, 0.1696], ["C", "4e", 0.0877, 0.0355, 0.9063], ["C", "4e", 0.1781, 0.0872, 0.3517], ["C", "4e", 0.1888, 0.0763, 0.8133], ["H", "4e", 0.045, 0.1136, 0.3661], ["H", "4e", 0.0581, 0.1087, 0.6804], ["H", "4e", 0.2673, 0.0105, 0.7878], ["H", "4e", 0.2723, 0.0255, 0.4547], ["H", "4e", 0.2744, 0.1365, 0.1223], ["H", "4e", 0.2481, 0.7478, 0.8466], ["H", "4e", 0.289, 0.154, 0.3787], ["H", "4e", 0.3142, 0.1373, 0.893], ["O", "4e", 0.2141, 0.7096, 0.7333], ["O", "4e", 0.2894, 0.6296, 0.1187], ["O", "4e", 0.2984, 0.6914, 0.5148], ["O", "4e", 0.4066, 0.2504, 0.1798], ["N", "4e", 0.159, 0.0725, 0.0713], ["S", "4e", 0.3565, 0.7402, 0.169]], "relaxed_in": "r²SCAN+rVV10", "starting_structure": "a measured one from the Crystallography Open Database"}, "ground_state": {"method": "r²SCAN+rVV10", "program": "our DFT code", "energy_above_hull_meV_per_atom": 153, "magnetic_order": "none"}, "notes_on_the_results": {"notes": ["The basins leave out 2% of the cell, where the density is under 0.001 electrons per bohr³."]}, "run_times": {"this_property": ["Our DFT code, r²SCAN+rVV10 single point with Bader charges (72 atoms, 60 k-points): 48 s on 16 vCPUs (Intel Xeon)."]}}